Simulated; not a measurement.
{"formula": "V13Fe3", "space_group": "Amm2", "property": "Bader charges", "method": {"name": "r²SCAN, with Bader's analysis of the density", "program": "our DFT code", "known_error": "In our tests on over 100 crystals, our DFT code's and VASP's mean charges of an element differed by 0.01 e in the median, and by about 0.3 e at most, in perchlorates, where our DFT code's match a calculation with all the electrons."}, "notes": ["Sites are numbered by element in the order of the structure's list, and are given only where an element's atoms differ by 0.05 e or more.", "A Bader charge is not an oxidation state: in a salt it's usually smaller, and in an alloy it also counts how the atoms share the space.", "Our own script averages the atoms' charges, and gives any maximum of the density on a bond between two like atoms of a non-metal or metalloid to those atoms.", "Electrons between the atoms, as in an electride, count as an atom's unless the density has a maximum there.", "The remaining notes are on the crystal's structure and ground state.", "r²SCAN puts the magnetic metals Cr, Fe and Co too low in energy beside many of their compounds, so one that has been made can seem unstable, most of all where that element is among its competing phases.", "r²SCAN can give a metal moments that are too large, or that the real one lacks, and can choose the wrong order."], "structure": {"cell": {"a": 8.379, "b": 5.893, "c": 8.224}, "sites": [["V", "2a", 0, 0, 0.0014], ["V", "2a", 0, 0, 0.4932], ["V", "2b", 0.5, 0, 0], ["V", "4c", 0.2497, 0, 0.2458], ["V", "4d", 0, 0.2475, 0.7464], ["V", "4e", 0.5, 0.247, 0.7471], ["V", "8f", 0.254, 0.2488, 0.4975], ["Fe", "2b", 0.5, 0, 0.4969], ["Fe", "4c", 0.2521, 0, 0.7473]], "relaxed_in": "r²SCAN", "starting_structure": "a guess, made by putting other elements into another crystal's structure, and relaxing or resizing it with learned potentials"}, "values": {"mean_charges_e": {"V": 0.27, "Fe": -1.18}, "charges_of_unlike_sites_e": {"V1": 0.08, "V2": 0.09, "V3": 0.15, "V4": 0.14, "V5": 0.26, "V6": 0.47, "V7": 0.37, "Fe1": -1.14, "Fe2": -1.19}, "mean_basin_volumes_Å3": {"V": 12.0, "Fe": 15.6}}, "ground_state": {"method": "r²SCAN", "program": "our DFT code", "energy_above_hull_meV_per_atom": 19, "magnetic_order": "ferrimagnetic"}, "run_times": {"this_property": ["Our DFT code, r²SCAN single point with Bader charges (16 atoms, 420 k-points, spin-polarised): 2.8 min on 16 vCPUs (AMD EPYC)."]}}